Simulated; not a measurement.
{"formula": "Na2MnScS4", "space_group": "P2/m", "property": "electric field gradients and quadrupole couplings", "method": {"name": "r²SCAN", "program": "dft", "known_error": "In our tests on 74 crystals, none a known magnet or with a U, 83 quadrupole couplings lay typically 10% from the measured ones, but small ones can be far off, and in four salts with nearly degenerate d orbitals Fe's Mössbauer splittings were mostly 1.6 to 3 times too large."}, "notes": ["The gradients are for atoms at rest. Vzz is the tensor's principal value of largest size. A coupling is the size of eQVzz/h, for the isotope's tabulated quadrupole moment Q (Stone, IAEA, INDC(NDS)-0833, 2021). A site's number counts its element's sites in the structure's order.", "The gradients are those of the magnetic state, whose order, uneven filling of the orbitals or slight distortion can give a site a gradient or an asymmetry that the structure's symmetry forbids. Where it makes a site's atoms differ, the largest is given. An NQR line leaves out the hyperfine field of that order, which would split it.", "The remaining notes are on the crystal's structure and ground state.", "Without a U, r²SCAN can turn an insulating sulfide or selenide with moments into a metal, as r²SCAN did GaV₄S₈ in our tests, though most such metals had no gap in HSE06 either.", "r²SCAN can give a metal moments that are too large, or that the real one lacks, and can choose the wrong order."], "caution": "Some of these results are doubtful; see the notes after them.", "values": {"sites": {"Na1": {"Vzz_1e21_V_per_m2": -0.54, "asymmetry": 0.01, "Vzz_axis": "along c", "isotope": "23Na", "quadrupole_coupling_size_MHz": 1.37, "highest_NQR_line_MHz": 0.685}, "Na2": {"Vzz_1e21_V_per_m2": 0.44, "asymmetry": 0.99, "isotope": "23Na", "quadrupole_coupling_size_MHz": 1.11, "highest_NQR_line_MHz": 0.641}, "Mn": {"Vzz_1e21_V_per_m2": 1.63, "asymmetry": 0.33, "isotope": "55Mn", "quadrupole_coupling_size_MHz": 13.0, "highest_NQR_line_MHz": 3.83}, "Sc": {"Vzz_1e21_V_per_m2": -1.39, "asymmetry": 0.12, "isotope": "45Sc", "quadrupole_coupling_size_MHz": 7.37, "highest_NQR_line_MHz": 1.58}, "S1": {"Vzz_1e21_V_per_m2": -5.51, "asymmetry": 0.81, "isotope": "33S", "quadrupole_coupling_size_MHz": 9.24, "highest_NQR_line_MHz": 5.1}, "S2": {"Vzz_1e21_V_per_m2": 6.8, "asymmetry": 0.0, "isotope": "33S", "quadrupole_coupling_size_MHz": 11.4, "highest_NQR_line_MHz": 5.7}}}, "structure": {"cell": {"a": 6.318, "b": 3.725, "c": 6.878, "beta": 107.48}, "sites": [["Na", "1a", 0, 0, 0], ["Na", "1e", 0.5, 0.5, 0], ["Mn", "1f", 0, 0.5, 0.5], ["Sc", "1g", 0.5, 0, 0.5], ["S", "2m", 0.2331, 0, 0.7135], ["S", "2n", 0.2485, 0.5, 0.2896]], "relaxed_in": "r²SCAN", "starting_structure": "a calculated one from the Alexandria database"}, "ground_state": {"method": "r²SCAN", "program": "dft", "energy_above_hull_meV_per_atom": 33, "magnetic_order": "ferromagnetic"}, "notes_on_the_results": {"notes": ["At Mn, Sc, S1 and S2, a coarser mesh of k-points may change the gradient by up to a quarter, or by 0.04 × 10²¹ V/m² where it is small.", "Where the asymmetry is near 1, Vzz's sign and axis say little."]}, "run_times": {"this_property": ["r²SCAN single point with electric field gradients, 2 runs (8 atoms, spin-polarised): 52 s (1,232 k-points) and 1.9 min (2,420 k-points) on 16 vCPUs (Intel Xeon)."]}}